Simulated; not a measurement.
{"formula": "NaCu2(SeO4)2(OH)2", "space_group": "C2/m", "property": "phonon spectrum", "method": {"name": "harmonic phonons by finite displacements in r²SCAN", "program": "The DFT code for the forces and phonopy 4.13 for the interpolation, with our own scripts for the force constants and sums", "known_error": "In our tests of r²SCAN on magnetic insulators, mostly with a U, the highest optical frequency at Γ, without any longitudinal shift, was typically 1% from the measured one and at worst 35% (17 crystals), and the entropy, which lacks the spins' part, up to 22% too low (4)."}, "notes": ["The force constants are from frozen waves at 8 distinct wavevectors, on a superlattice that is at least 11 Å across.", "Its magnetic state has less symmetry than its space group, as has any distortion that comes with it, which can split modes, and where it makes two kinds of one named point, the softer is listed.", "The LO–TO splitting is from Born charges and ε∞ found by perturbation theory with PBEsol+U, on the crystal as relaxed in PBEsol+U, with a U of 7 eV on Cu, so the longitudinal modes and the highest frequency are less sure than the rest.", "The optical frequencies at Γ are without the shift of the longitudinal modes.", "The sums over the modes are given whether or not the crystal survives to each temperature, and leave out anharmonicity, thermal expansion and the spins' part.", "An instability between the calculated wavevectors could be missed, as could a weak one to a uniform strain.", "The Debye temperature is that of a Debye spectrum with the same mean frequency, and can lie far from the usual one, which rests on the sound waves.", "The dispersion's lines are in the reciprocal axes of the conventional cell, and run from Γ up to the wave that doubles the primitive cell. A point with * is interpolated, which is least sure for the lowest branches, and can make a real mode imaginary. At ζ = 0 the longitudinal modes have their shift for that direction. The moments make some equivalent directions unlike. Each line is only one of those, and its indices don't say which.", "Wavevectors q are in the reciprocal axes of the conventional cell.", "The remaining notes are on the crystal's structure and ground state.", "r²SCAN can choose the wrong magnetic order, or give one to a crystal that really has none."], "caution": "The crystal's structure or ground state is in some doubt; see the notes after the results.", "structure": {"cell": {"a": 9.377, "b": 6.232, "c": 7.803, "beta": 121.88}, "sites": [["Na", "2a", 0, 0, 0], ["Cu", "4f", 0.25, 0.25, 0.5], ["H", "4i", 0.2112, 0, 0.6981], ["Se", "4i", 0.4151, 0, 0.1946], ["O", "4i", 0.1716, 0, 0.5539], ["O", "4i", 0.276, 0, 0.956], ["O", "4i", 0.3195, 0, 0.3201], ["O", "8j", 0.0364, 0.2812, 0.2493]], "relaxed_in": "r²SCAN", "starting_structure": "a calculated one from the Materials Project"}, "values": {"has_imaginary_modes": false, "highest_frequency_cm-1": 3486, "optical_frequencies_at_gamma_cm-1": [84, 92, 100, 106, 107, 120, 128, 132, 144, 153, 166, 172, 179, 212, 225, 226, 248, 264, 266, 330, 333, 350, 352, 356, 391, 392, 404, 447, 468, 497, 498, 527, 544, 622, 729, 731, 759, 784, 800, 804, 845, 847, 933, 934, 1092, 1121, 3434, 3448], "highest_longitudinal_frequency_at_gamma_cm-1": 3486, "frequencies_at_zone_boundary_cm-1": {"q = (1, 0, 0)": [41, 60, 79, 94, 103, 110, 112, 116, 126, 130, 133, 144, 156, 166, 189, 192, 211, 222, 233, 244, 248, 279, 332, 339, 344, 357, 367, 377, 384, 405, 453, 469, 491, 507, 527, 547, 627, 735, 747, 768, 782, 807, 808, 866, 879, 933, 936, 1096, 1121, 3434, 3460], "q = (1/2, 1/2, 0)": [47, 54, 60, 81, 104, 108, 114, 119, 124, 131, 140, 148, 158, 160, 166, 170, 200, 223, 230, 230, 268, 286, 329, 339, 344, 356, 366, 384, 401, 410, 452, 467, 482, 495, 549, 550, 624, 735, 755, 769, 782, 808, 809, 850, 854, 933, 933, 1102, 1121, 3438, 3448], "q = (0, 0, 1/2)": [49, 55, 73, 82, 85, 100, 102, 104, 124, 129, 133, 143, 146, 159, 176, 186, 216, 222, 223, 253, 264, 270, 328, 332, 351, 353, 362, 387, 397, 399, 444, 480, 498, 498, 527, 553, 622, 735, 738, 758, 787, 802, 806, 846, 851, 931, 967, 1093, 1121, 3443, 3473], "q = (1/2, 1/2, 1/2)": [52, 71, 81, 91, 95, 97, 110, 114, 126, 130, 140, 151, 157, 160, 161, 169, 198, 224, 226, 234, 273, 292, 329, 335, 344, 361, 361, 386, 399, 411, 460, 465, 475, 501, 546, 549, 624, 739, 744, 772, 780, 805, 813, 848, 861, 931, 938, 1103, 1120, 3437, 3444], "q = (1, 0, 1/2)": [60, 69, 92, 93, 107, 110, 113, 115, 122, 128, 131, 144, 146, 165, 173, 199, 211, 219, 224, 258, 262, 281, 334, 338, 345, 347, 363, 379, 397, 407, 435, 479, 491, 507, 526, 548, 627, 739, 740, 770, 783, 802, 809, 860, 895, 927, 936, 1096, 1121, 3438, 3448]}, "dispersion_cm-1": {"(ζ, 0, 0)": {"ζ = 0": [0, 0, 0, 88, 92, 100, 107, 114, 120, 128, 134, 152, 153, 166, 173, 179, 213, 225, 228, 250, 264, 281, 330, 334, 350, 352, 356, 392, 397, 404, 447, 474, 497, 499, 527, 546, 622, 731, 739, 759, 788, 800, 816, 845, 864, 933, 943, 1092, 1121, 3438, 3448], "ζ = 1/2*": [30, 54, 76, 87, 95, 102, 108, 115, 121, 130, 140, 144, 154, 160, 171, 188, 214, 218, 227, 256, 260, 282, 331, 341, 348, 350, 358, 385, 393, 404, 439, 479, 492, 503, 526, 549, 625, 733, 743, 763, 783, 804, 811, 855, 872, 933, 941, 1094, 1121, 3435, 3455], "ζ = 1": [41, 60, 79, 94, 103, 110, 112, 116, 126, 130, 133, 144, 156, 166, 189, 192, 211, 222, 233, 244, 248, 279, 332, 339, 344, 357, 367, 377, 384, 405, 453, 469, 491, 507, 527, 547, 627, 735, 747, 768, 782, 807, 808, 866, 879, 933, 936, 1096, 1121, 3434, 3460]}, "(0, ζ, 0)": {"ζ = 0": [0, 0, 0, 85, 93, 100, 106, 107, 122, 128, 134, 146, 155, 166, 172, 179, 223, 225, 228, 256, 264, 267, 330, 333, 350, 353, 366, 391, 392, 404, 447, 469, 497, 502, 527, 545, 637, 731, 748, 759, 785, 800, 824, 845, 848, 933, 935, 1092, 1125, 3434, 3448], "ζ = 1/2*": [43, 72, 74, 92, 96, 104, 110, 113, 119, 131, 138, 144, 157, 158, 165, 175, 191, 219, 233, 239, 270, 292, 330, 332, 350, 354, 364, 385, 397, 413, 460, 464, 469, 498, 546, 550, 629, 733, 745, 770, 778, 803, 815, 854, 856, 930, 933, 1104, 1120, 3435, 3448], "ζ = 1": [41, 60, 79, 94, 103, 110, 112, 116, 126, 130, 133, 144, 156, 166, 189, 192, 211, 222, 233, 244, 248, 279, 332, 339, 344, 357, 367, 377, 384, 405, 453, 469, 491, 507, 527, 547, 627, 735, 747, 768, 782, 807, 808, 866, 879, 933, 936, 1096, 1121, 3434, 3460]}, "(0, 0, ζ)": {"ζ = 0": [0, 0, 0, 85, 93, 100, 107, 120, 124, 128, 132, 144, 156, 166, 173, 179, 212, 225, 226, 249, 264, 272, 330, 335, 350, 353, 357, 392, 392, 404, 447, 479, 497, 498, 527, 553, 622, 731, 733, 759, 785, 800, 808, 845, 850, 933, 964, 1092, 1121, 3448, 3477], "ζ = 1/4*": [32, 36, 54, 85, 90, 100, 103, 109, 118, 132, 133, 147, 153, 160, 177, 180, 212, 223, 228, 250, 261, 273, 330, 333, 350, 354, 359, 388, 395, 403, 446, 479, 498, 498, 527, 553, 622, 733, 735, 758, 786, 801, 807, 846, 850, 932, 966, 1092, 1121, 3446, 3475], "ζ = 1/2": [49, 55, 73, 82, 85, 100, 102, 104, 124, 129, 133, 143, 146, 159, 176, 186, 216, 222, 223, 253, 264, 270, 328, 332, 351, 353, 362, 387, 397, 399, 444, 480, 498, 498, 527, 553, 622, 735, 738, 758, 787, 802, 806, 846, 851, 931, 967, 1093, 1121, 3443, 3473]}}, "density_of_states": {"bin_width_cm-1": 200, "percent_of_modes": [32, 25, 14, 10, 12, 4, 0, 0, 0, 0, 0, 0, 0, 0, 0, 0, 0, 4]}, "mean_frequency_cm-1": 534, "mean_frequency_by_element_cm-1": {"Na": 126, "Cu": 231, "H": 1679, "Se": 326, "O": 447}, "debye_temperature_of_the_mean_frequency_K": 1024, "widest_gap_cm-1": 2306, "branch_groups": [{"branches": 22, "range_cm-1": [0, 301], "kinetic_energy_percent": {"O": 48, "Cu": 22, "Se": 16, "Na": 14}}, {"branches": 5, "range_cm-1": [324, 367], "kinetic_energy_percent": {"O": 83}}, {"branches": 3, "range_cm-1": [377, 418], "kinetic_energy_percent": {"O": 79, "Se": 16}}, {"branches": 4, "range_cm-1": [435, 507], "kinetic_energy_percent": {"O": 83}}, {"branches": 2, "range_cm-1": [525, 554], "kinetic_energy_percent": {"O": 84, "Cu": 11}}, {"branches": 1, "range_cm-1": [622, 637], "kinetic_energy_percent": {"O": 65, "Cu": 30}}, {"branches": 6, "range_cm-1": [729, 827], "kinetic_energy_percent": {"O": 63, "H": 28}}, {"branches": 2, "range_cm-1": [845, 895], "kinetic_energy_percent": {"O": 81, "Se": 17}}, {"branches": 2, "range_cm-1": [927, 967], "kinetic_energy_percent": {"O": 81, "Se": 18}}, {"branches": 1, "range_cm-1": [1092, 1108], "kinetic_energy_percent": {"H": 94}}, {"branches": 1, "range_cm-1": [1118, 1125], "kinetic_energy_percent": {"H": 91}}, {"branches": 2, "range_cm-1": [3431, 3486], "kinetic_energy_percent": {"H": 94}}], "zero_point_energy_meV_per_atom": 99.2, "vibrational_free_energy_meV_per_atom": {"50 K": 99, "100 K": 97, "200 K": 87, "298 K": 70, "600 K": -13, "1000 K": -175}, "vibrational_entropy_J_per_K_mol_atoms": {"50 K": 1.8, "100 K": 5.7, "200 K": 13.2, "298 K": 19.3, "600 K": 32.9, "1000 K": 44.3}, "isochoric_heat_capacity_J_per_K_mol_atoms": {"50 K": 3.6, "100 K": 8.0, "200 K": 13.6, "298 K": 17.0, "600 K": 21.5, "1000 K": 23.1}, "isochoric_specific_heat_at_298_K_J_per_g_K": 0.615, "mean_on_site_force_constant_N_per_m": {"Na": 24, "Cu": 303, "H": 255, "Se": 882, "O": 289}, "rms_displacement_along_one_axis_at_298_K_Å": {"Na": 0.166, "Cu": 0.099, "H": 0.168, "Se": 0.093, "O": 0.124}, "rms_displacement_along_one_axis_at_0_K_Å": {"Na": 0.08, "Cu": 0.043, "H": 0.133, "Se": 0.038, "O": 0.065}, "rms_displacement_by_axis_at_298_K_Å": {"Na": {"a": 0.194, "b": 0.149, "c": 0.174}, "Cu": {"a": 0.101, "b": 0.089, "c": 0.117}, "H": {"a": 0.184, "b": 0.165, "c": 0.136}, "Se": {"a": 0.088, "b": 0.097, "c": 0.1}, "O": {"a": 0.126, "b": 0.121, "c": 0.133}}}, "ground_state": {"method": "r²SCAN", "program": "dft", "energy_above_hull_meV_per_atom": 27, "magnetic_order": "antiferromagnetic"}, "notes_on_the_results": {"notes": ["The zone's boundary is listed only where a wave doubles the cell. The softest mode there has 55% of its kinetic energy on O, 29% on Cu and 15% on Se. O moves furthest.", "The forces are those of its calculated antiferromagnetic order at 0 K.", "The remaining notes are on the crystal's structure and ground state.", "In its magnetic order, a distortion strains the crystal by up to 1.2% and shifts atoms by up to 0.06 Å, which is averaged out in the structure that is given.", "Without a U, the gap in r²SCAN of a compound with moments on an open d shell can be several times too narrow."]}, "run_times": {"this_property": ["r²SCAN single point, 253 runs (spin-polarised): from 92 s (34 atoms, 192 k-points) to 5.9 min (68 atoms, 96 k-points) on 16 vCPUs, summing to 14 h.", "PBEsol+U single point, 3 runs (34 atoms, spin-polarised): from 17 s (24 k-points) to 99 s (144 k-points) on 16 vCPUs (AMD EPYC), summing to 2.3 min.", "PBEsol+U search for the lowest filling of the orbitals (34 atoms, 8 k-points, spin-polarised, light settings): 19 s on 4 vCPUs (AMD EPYC).", "PBEsol+U relaxation, 2 runs (34 atoms, spin-polarised): 54 s (105 k-points, 2 steps) and 2.8 min (60 k-points, 14 steps) on 16 vCPUs (AMD EPYC).", "PBEsol+U single point with band energies, 3 runs (34 atoms, 105 k-points, spin-polarised): from 43 s (bands at 15 k-points) to 1.7 min (bands at 62 k-points) on 16 vCPUs, summing to 3.8 min.", "PBEsol+U DFPT permittivity and Born charges with their ground state (34 atoms, 72 k-points, further k-points of its own for the field's response, spin-polarised): 5.9 min on 16 vCPUs (AMD EPYC).", "phonopy, phonon spectrum and thermal properties from given force constants (17 atoms): 13 s on 4 vCPUs (AMD EPYC).", "phonopy, phonon density of states from given force constants (17 atoms): 7 s on 4 vCPUs (AMD EPYC).", "phonopy, phonon dispersion from given force constants (17 atoms): 2 s on 4 vCPUs (AMD EPYC).", "Together these used 227 vCPU-hours."]}}